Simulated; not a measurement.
{"step": "Sc(acac)* + H* → Sc* + Hacac*", "abbreviations": {"Hacac": "acetylacetone (enol), C5H8O2", "acac": "acetylacetonate, C5H7O2"}, "face": "Al₃Sc(111)", "about": "Part of a network of reactions for the thermal atomic layer deposition of Al3Sc on itself. The slab was cut from the crystal at rev-vdW-DF2's lattice (a = 4.094 Å), and is 7.3 Å thick, with its lowest 50% of atoms held and Al and Sc outermost. In rev-vdW-DF2 it had the lowest surface energy of 9 endings of 5 low-index faces that aren't polar, each in its smallest cell, at chemical potentials midway between those of the film's equilibria with its two neighbouring solids. In rev-vdW-DF2's tests of this slab with Cl, CO and an adatom, a finer k-mesh than the energies' moved an energy of adsorption by up to 0.03 eV (2.3%), a wider cell (where the site was the same) by 0.04 eV (2.8%), and more held layers by 0.11 eV (7.6%), where the percentages are of those energies' mean size.", "method": "Plane-wave PAW DFT in our DFT code. rev-vdW-DF2 made the structures and vibrations, from starts that learned potentials proposed, and r²SCAN+rVV10, optB88-vdW and RPBE are single points on those structures. optB88-vdW is close kin to rev-vdW-DF2, so their agreement shows little, and RPBE has no dispersion, so it binds large fragments too weakly. A star marks what is adsorbed. Each fragment is alone in its cell on a clean face, where a film that grows is crowded and rough. Energies are electronic, with no zero-point energy unless they say so. The slab is Al48Sc16, with its lowest 32 atoms held, in a cell of 1.16 nm² by 27.5 Å, with a dipole correction. Its k-mesh is 2×2 shifted for structures and 3×3 shifted for energies, which are extrapolated from a Gaussian smearing of 0.2 eV. Each energy had a search for lower electronic states. rev-vdW-DF2's also tested for a magnet, and the other methods have spin only where it found one. Wavenumbers are with the slab held still, so by the reduced mass the stretch of a bond to one of its atoms is too low, by up to about half where that atom is much the lighter. Reactants and products are each at their lowest found, and apart, from runs that aren't among those timed here. Atoms count as bonded within 1.22 times the sum of their covalent radii plus 0.1 Å, and hollows of different stacking aren't told apart.", "search": "The learned potential PET-MAD began 64 scans, and refined the lowest. Another learned potential climbed from 32 copies of the lowest tops. DFT tried 1 of the lowest paths, and a lower one may exist. Moves between sites and conformers are taken to be faster than the step. One calculator jumped between all these structures, which is the likely cause of any warning on its trajectory's energy.", "known_errors": ["Against 15 barriers of small molecules on Ru, Rh, Ir and NiAl, derived from measurements (three are those of functionals that match molecular beams, one of them RPBE), the mean absolute error was 0.41 eV (46% of the mean size) in rev-vdW-DF2, 0.50 (55%) in r²SCAN+rVV10, 0.35 (39%) in optB88-vdW and 0.16 (18%) in RPBE. On average rev-vdW-DF2 put the 7 from the gas 0.56 eV (77%) too low, the 5 splittings on the surface 0.29 eV (31%) too low and the 3 recombinations 0.28 eV (22%) too high. In rev-vdW-DF2, 29 differences between them of over 0.2 eV (0.87 on average) were 58% off, and 86% had the right sign. So rev-vdW-DF2 missed our pass mark (0.2 eV and 25%, with differences under 50% off and 85% right in sign). RPBE met it. Trends between faces are barely tested. No measured case had a halogen, a precursor or a large ligand, or was on Mo or a silicide.", "In all 26 whole reactions that were checked against tabulated enthalpies (of metal halides, carbonyls and RuO₄), all four methods put the way from the gaseous precursor to the film too far uphill, by a mean 1.6 to 1.9 eV a molecule (47% to 57% of the mean size). Their spread doesn't show this error, and how it's shared among the steps is unknown.", "A random 162 steps were searched again on PET-MAD alone, about three times as hard and from another seed. In rev-vdW-DF2 its top was over 0.1 eV lower (about 14% of a typical barrier) in 24, and that much higher in 11. Only 10 of the lower ones were converged saddles that lead to the products, and those were at most 0.5 eV lower.", "As a test of the program alone, VASP made r²SCAN+rVV10 single points on the same structures for 1099 steps of smaller fragments without spin. Its barriers differed from our DFT code's by a mean 0.004 eV (0.6% of their mean size), and by at most 0.03."], "outcome": "The top is a saddle that was converged on DFT's forces, with a negative curvature along its mode. DFT relaxations from its two sides gave the structures before and after it. Those could stop at 0.05 eV/Å, so either may be a shelf and no true minimum. It's the highest point of a path of several stages, not all of which DFT followed.", "top_above_the_reactants_eV": {"rev-vdW-DF2": 3.58, "r²SCAN+rVV10": 3.9, "optB88-vdW": 3.65, "RPBE": 3.66, "range": "0.32 eV, 9% of their mean size (0.32 eV without RPBE)"}, "reaction_energy_eV": {"rev-vdW-DF2": 2.52, "r²SCAN+rVV10": 2.67, "optB88-vdW": 2.55, "RPBE": 3.14, "range": "0.62 eV, 23% of their mean size (0.15 eV without RPBE)", "signs": "agree"}, "rates": {"about": "By transition-state theory, at kT/h over the highest in free energy of the top and the two sides, with no tunnelling, diffusion or count of equivalent paths. Where two fragments meet, a constant is per site, and is to be multiplied by both coverages. The adsorbate's atoms vibrate harmonically on a rigid slab, with imaginary modes and those under 50 cm⁻¹ raised to that, which understates the entropy of what is loosely bound.", "°C": [200, 300, 400], "forward": {"rev-vdW-DF2_zero_point_change_to_the_top_eV": 0.08, "rev-vdW-DF2_prefactor_over_the_top_at_300_°C_per_s": "2.1e+13", "log10_rate_constant_per_s": {"rev-vdW-DF2": [-25.7, -18.8, -14.0], "r²SCAN+rVV10": [-29.1, -21.6, -16.4], "optB88-vdW": [-26.5, -19.5, -14.6], "RPBE": [-26.6, -19.6, -14.7], "range": [3.4, 2.8, 2.4], "range_without_RPBE": [3.4, 2.8, 2.4]}}, "backward": {"rev-vdW-DF2_zero_point_change_to_the_top_eV": -0.02, "rev-vdW-DF2_prefactor_over_the_top_at_300_°C_per_s": "5.5e+13", "log10_rate_constant_per_s": {"rev-vdW-DF2": [2.6, 4.6, 6.0], "r²SCAN+rVV10": [0.8, 3.1, 4.7], "optB88-vdW": [2.1, 4.2, 5.6], "RPBE": [8.2, 9.2, 9.9], "range": [7.4, 6.1, 5.2], "range_without_RPBE": [1.8, 1.5, 1.3]}}}, "in_rev-vdW-DF2": {"apart": {"Sc(acac)*": "Sc to 3 Al and 1 Sc; O to 1 Sc", "H*": "H to 2 Al and 1 Sc", "Sc*": "Sc to 3 Al", "Hacac*": "O to 1 Al and 1 Sc; C to 1 Al; O to 1 Sc"}, "along_the_path": {"before": {"eV_against_the_top_on_the_structures_mesh": -2.27, "parting_Sc1–O15_Å": 2.09, "forming_O7–H16_Å": 0.98, "bonded": "Sc to 3 Al and 1 Sc; O to 1 Sc"}, "top": {"eV_against_the_top_on_the_structures_mesh": 0.0, "parting_Sc1–O15_Å": 4.0, "forming_O7–H16_Å": 1.0, "bonded": "Sc to 3 Al; O to 1 Al and 1 Sc"}, "after": {"eV_against_the_top_on_the_structures_mesh": -0.11, "parting_Sc1–O15_Å": 4.15, "forming_O7–H16_Å": 1.0, "bonded": "Sc to 3 Al; O to 1 Sc; O to 1 Al and 1 Sc"}}, "at_the_top": {"bonds_to_the_slab_Å": {"Sc1–Al(s)": [2.69, 2.74, 2.75], "O15–Sc(s)": [2.21], "O15–Al(s)": [2.38]}, "own_bonds_Å": {"C2–C6": 1.49, "C6–O7": 1.34, "C6–C8": 1.38, "C8–C10": 1.42, "C10–C11": 1.49, "C10–O15": 1.3}, "bader_charge_e": 0.31, "bader_charges_e": {"Sc1": 0.81, "C2": 0.04, "C6": 0.58, "O7": -1.13, "C8": -0.03, "C10": 0.69, "C11": -0.01, "O15": -1.29}, "work_function_eV": {"clean": 4.43, "with_it": 3.03}, "d_band_centre_of_the_bonded_atoms_when_clean_eV": 1.95, "largest_move_of_a_slab_atom_Å": 0.25, "wavenumbers_cm-1": "46i 21 42 66 90 112 124 125 128 151 177 181 212 215 348 405 467 480 489 586 619 789 866 921 987 992 1005 1012 1079 1176 1299 1335 1341 1361 1377 1396 1415 1424 1443 1547 2828 2902 2928 2977 3030 3050 3087 3147", "structure_Å": "Sc1 0.00 0.00 1.87; C2 -6.29 1.89 4.73; H3 -6.56 1.19 5.52; H4 -7.20 2.24 4.22; H5 -5.82 2.78 5.18; C6 -5.38 1.27 3.72; O7 -4.97 2.18 2.83; C8 -5.04 -0.07 3.76; H9 -5.40 -0.58 4.65; C10 -4.30 -0.89 2.88; C11 -3.92 -2.27 3.32; H12 -4.40 -3.01 2.64; H13 -4.20 -2.49 4.35; H14 -2.83 -2.42 3.19; O15 -3.95 -0.58 1.66; H16 -4.46 1.80 2.06; Al(s) -0.14 -1.92 -0.09; Al(s) -1.62 0.84 -0.19; Al(s) 1.53 0.87 -0.18; Sc(s) -3.03 -1.69 -0.01; Al(s) -4.47 0.85 -0.17"}}, "run_times": ["a search for a fragment's poses with the learned potential PET-MAD (79 atoms): 631 s on 16 vCPUs (AMD EPYC).", "a search for a step's saddles with the learned potential PET-MAD (80 atoms): 3,266 s on 16 vCPUs (AMD EPYC).", "rev-vdW-DF2 search for a saddle and its ends in our DFT code, with the learned potential PET-MAD choosing the steps (80 atoms): 1,875 s on 16 vCPUs (Intel Xeon).", "rev-vdW-DF2 relaxation of a slab in our DFT code (64 atoms): 17 s on 16 vCPUs (AMD EPYC).", "rev-vdW-DF2 single point on a slab in our DFT code, with a search for lower electronic states, 3 runs (64 to 80 atoms): 16 to 152 s each on 16 vCPUs (AMD EPYC).", "r²SCAN+rVV10 single point on a slab in our DFT code, with a search for lower electronic states, 2 runs (64 to 80 atoms): 81 to 87 s each on 16 vCPUs (AMD EPYC).", "optB88-vdW single point on a slab in our DFT code, with a search for lower electronic states, 2 runs (64 to 80 atoms): 23 to 47 s each on 16 vCPUs (AMD EPYC, Intel Xeon).", "RPBE single point on a slab in our DFT code, with a search for lower electronic states, 2 runs (64 to 80 atoms): 19 s each on 16 vCPUs (AMD EPYC).", "searches for saddles and their ends with a learned potential, and not DFT (80 atoms): 17 s on one shared H100.", "rev-vdW-DF2 force constants of an adsorbate by finite differences in our DFT code, 3 runs (80 atoms): 287 to 1,272 s each on 16 vCPUs (AMD EPYC, Intel Xeon)."]}